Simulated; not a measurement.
{"formula": "MgVP2O7", "space_group": "P2_1/c", "property": "Bader charges", "method": {"name": "r²SCAN+U (U = 1 eV on V), with Bader's analysis of the density", "program": "our DFT code", "known_error": "In our tests on over 100 crystals, our DFT code's and VASP's mean charges of an element differed by 0.01 e in the median, and by about 0.3 e at most, in perchlorates, where our DFT code's match a calculation with all the electrons."}, "notes": ["Sites are numbered by element in the order of the structure's list, and are given only where an element's atoms differ by 0.05 e or more.", "A Bader charge is not an oxidation state: in a salt it's usually smaller, and in an alloy it also counts how the atoms share the space.", "Our own script averages the atoms' charges, and gives any maximum of the density on a bond between two like atoms of a non-metal or metalloid to those atoms.", "The remaining notes are on the crystal's structure and ground state.", "In our tests on oxides, the gap in r²SCAN with a U missed measured ones by 0.5 eV on average, and was about as often too wide as too narrow.", "r²SCAN+U can choose the wrong magnetic order, or give one to a crystal that really has none."], "values": {"mean_charges_e": {"Mg": 1.78, "V": 1.6, "P": 3.9, "O": -1.6}, "charges_of_unlike_sites_e": {"O1": -1.59, "O2": -1.6, "O3": -1.59, "O4": -1.62, "O5": -1.59, "O6": -1.61, "O7": -1.56}, "mean_basin_volumes_Å3": {"Mg": 5.1, "V": 10.8, "P": 2.7, "O": 14.6}}, "structure": {"cell": {"a": 7.021, "b": 8.442, "c": 9.075, "beta": 113.25}, "sites": [["Mg", "4e", 0.1936, 0.0573, 0.315], ["V", "4e", 0.2667, 0.075, 0.8949], ["P", "4e", 0.0293, 0.72, 0.9657], ["P", "4e", 0.4346, 0.7305, 0.2508], ["O", "4e", 0.0186, 0.0897, 0.6598], ["O", "4e", 0.0462, 0.617, 0.3994], ["O", "4e", 0.1219, 0.2229, 0.4511], ["O", "4e", 0.2491, 0.665, 0.0927], ["O", "4e", 0.3829, 0.2356, 0.3009], ["O", "4e", 0.3733, 0.6127, 0.7954], ["O", "4e", 0.4699, 0.6017, 0.3766]], "relaxed_in": "r²SCAN+U (U = 1 eV on V)", "starting_structure": "a calculated one from the Materials Project"}, "ground_state": {"method": "r²SCAN+U", "program": "our DFT code", "energy_above_hull_meV_per_atom": 9, "magnetic_order": "antiferromagnetic"}, "run_times": {"this_property": ["Our DFT code, r²SCAN+U single point with Bader charges (44 atoms, 72 k-points, spin-polarised): 2.0 min on 16 vCPUs (AMD EPYC)."]}}